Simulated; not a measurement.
{"formula": "BaPd", "space_group": "Cmcm", "property": "Raman spectrum", "method": {"name": "harmonic modes at Γ, from force constants by perturbation theory in r²SCAN", "program": "The DFT code, with our own scripts for the modes and their symmetries", "known_error": "In our tests on 8 metals, half of 23 measured Raman lines were met within 2.1%, but three were 13 to 15% off."}, "notes": ["The lines' areas aren't calculated.", "The k-points can move a metal's low modes far: in our tests a denser mesh raised one by half in one metal, and made a large imaginary one real in another.", "The remaining notes are on the crystal's structure and ground state.", "A real form can lie above another if it is made at high pressure or temperature. DFT can also misrank two forms, as r²SCAN puts rutile above anatase, and hcp Co above bcc."], "caution": "Some of these results are doubtful; see the notes after them.", "values": {"lines_allowed_by_symmetry": 6, "strongest_line_cm-1": null, "strongest_line_percent_of_area": null, "strongest_line_efficiency_1e-9_per_cm_per_sr": null, "total_efficiency_1e-9_per_cm_per_sr": null, "lines": [{"frequency_cm-1": 63, "symmetry": "B1g", "kinetic_energy_and_motion": "Pd 70%, Ba 30%"}, {"frequency_cm-1": 71, "symmetry": "B3g", "kinetic_energy_and_motion": "Ba 85%, Pd 15%"}, {"frequency_cm-1": 78, "symmetry": "B1g", "kinetic_energy_and_motion": "Ba 70%, Pd 30%"}, {"frequency_cm-1": 78, "symmetry": "Ag", "kinetic_energy_and_motion": "Pd 88%"}, {"frequency_cm-1": 105, "symmetry": "Ag", "kinetic_energy_and_motion": "Ba 88%"}, {"frequency_cm-1": 112, "symmetry": "B3g", "kinetic_energy_and_motion": "Pd 85%, Ba 15%"}], "optical_modes_by_where_symmetry_allows_them": {"Raman": "2Ag + 2B1g + 2B3g", "infrared": "B1u + B2u + B3u"}}, "structure": {"cell": {"a": 4.426, "b": 11.829, "c": 4.679}, "sites": [["Ba", "4c", 0, 0.1376, 0.25], ["Pd", "4c", 0, 0.431, 0.25]], "relaxed_in": "r²SCAN", "starting_structure": "a calculated one from the Materials Project"}, "ground_state": {"method": "r²SCAN", "program": "dft", "energy_above_hull_meV_per_atom": 9, "magnetic_order": "none"}, "notes_on_the_results": {"notes": ["In r²SCAN the crystal has no gap, so any laser would be in resonance.", "A separate calculation of its harmonic spectrum, by frozen waves, found no imaginary mode at its own wavevectors.", "The remaining notes are on the crystal's structure and ground state.", "The crystal lies 9 meV per atom above another structure of this formula, one from the Materials Project in space group P6_3/mmc."]}, "run_times": {"this_property": ["r²SCAN DFPT Γ-point phonons with their ground state (4 atoms, 1,600 k-points): 5.0 min on 16 vCPUs (AMD EPYC)."]}}